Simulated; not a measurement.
{"formula": "Ba2ZnGa3Ge4", "space_group": "P-4m2", "property": "optical response and colour of a metal", "method": {"name": "r²SCAN", "program": "dft", "known_error": "In our tests on 21 metals, its reflectance near 633 nm missed the measured one by 4 percentage points in the median, but by 19 to 28 in copper, TiN and AuAl₂, and in an earlier test by 38 in VN."}, "notes": ["The spectrum is that of independent particles, without local fields or spin–orbit coupling. The free electrons' damping isn't calculated, but taken as 0.1 eV. The transitions between bands are smeared by 0.1 eV, and their lifetimes, which would smooth peaks and dips, are left out.", "A reflectance is a flat surface's at normal incidence, and the colour is that of its mirror reflection in daylight. They and ε are means over polarisations. The film is free-standing and has that mean ε, and the sunlight is AM1.5G. The sphere is far smaller than the wavelength, and a value for a range is a mean over photon energy.", "The lowest plasmon is taken as the first energy at which ε₁ rises through zero with an ε₂ under 2, or under 5 if that zero is sharp. The strongest peak of energy loss can lie far higher. Over 8 eV ε₁ often grazes zero, so the plasmon can be many eV wide, and another zero could have counted. Its energy hasn't been tested against measurement."], "structure": {"cell": {"a": 4.747, "c": 10.028}, "sites": [["Ba", "2g", 0, 0.5, 0.2488], ["Zn", "1a", 0, 0, 0], ["Ga", "1b", 0.5, 0.5, 0], ["Ga", "2g", 0, 0.5, 0.6195], ["Ge", "1c", 0.5, 0.5, 0.5], ["Ge", "1d", 0, 0, 0.5], ["Ge", "2g", 0, 0.5, 0.876]], "relaxed_in": "r²SCAN", "starting_structure": "a calculated one from the Alexandria database"}, "values": {"unscreened_plasma_energy_of_free_electrons_eV": 5.0, "least_unscreened_plasma_energy_over_polarisations_eV": 1.2, "polarisation_of_plasmon_and_onset": "across c", "lowest_plasmon_eV": 12.26, "interband_onset_eV": null, "reflectance_percent": {"450 nm": 59, "550 nm": 55, "633 nm": 54, "650 nm": 54}, "permittivity_at_633_nm": {"ε1": 8.3, "ε2": 24}, "interband_ε2": {"0.5 eV": 36, "0.75 eV": 29, "1 eV": 20, "1.25 eV": 15, "1.5 eV": 16, "2 eV": 24, "3 eV": 20, "5 eV": 6.9}, "colour_CIELAB": {"L*": 79, "a*": -1, "b*": -3, "C*": 3}, "sunlight_absorbed_by_an_opaque_piece_percent": 41, "daylight_through_a_10_nm_film_percent": 17, "width_of_hyperbolic_range_eV": 0.45, "absorption_of_a_small_sphere_in_water_um2_per_um3": {"400 to 700 nm": 11, "700 to 1350 nm": 4.9}, "mean_interband_ε2_from_800_to_2500_nm": 23}, "ground_state": {"method": "r²SCAN", "program": "dft", "energy_above_hull_meV_per_atom": 57, "magnetic_order": "none"}, "notes_on_the_results": {"notes": ["The free electrons' plasma energy is 5.00 eV (6.1 across c and 1.2 along c). The plasmon is given for light polarised across c, where the crystal conducts best. That polarisation's ε₁ first rises through zero at 1.72 eV, but with an ε₂ of 20 that is too damped to count as a plasmon. The lowest zero that is sharp, or has little loss, is the plasmon at 12.26 eV.", "Up to 8 eV, the mean ε₂ of the transitions between bands has a local peak of 26 at 2.4 eV. For light polarised across c, the ε₂ of the transitions between bands is already over 1 at 0.3 eV, the lowest energy that is looked at, so no onset is given. A clear window, in which it stays under 1 just above the plasmon, is looked for only where the plasmon lies under 5 eV.", "At 633 nm, depending on the polarisation, it reflects 54% across c and 56% along c, a contrast of 2 points.", "The absorption of a small sphere of it in water has no strong, clear peak between 0.5 and 5 eV, but rises to 70 μm² per μm³ by 5 eV. The sphere's plasmon needs ε₁ near −3.5 and a small ε₂.", "From 0.69 eV to 1.14 eV the crystal is hyperbolic: ε₁ is negative for one polarisation and positive for another, and in both larger in size than ε₂. The loss matters least at 0.76 eV, where ε is −53 + 45i across c and 16 + 12i along c. Its lower end is set by the positive ε₁, and just beyond it ε is 14 + 14i along c. Its upper end is set by the negative ε₁, and just beyond it ε is −20 + 20i across c."]}, "run_times": {"this_property": ["r²SCAN single point with independent-particle optics (10 atoms, 294 k-points, 147-point k-mesh for the optics, 139 bands, k·p interpolation between the k-points): 1.7 min on 4 vCPUs (AMD EPYC)."]}}